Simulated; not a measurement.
{"formula": "Nd2Cu(SO4)2(TeO3)2", "space_group": "P-1", "property": "relaxed structure and formation energy", "method": {"name": "r²SCAN", "program": "our DFT code", "known_error": "On compounds of trivalent lanthanides with 4f in the core in our tests, it missed measured volumes by 1.5% and five formation enthalpies by 0.1 eV per atom on average. Its competing phases and elements may have used any of our builds. Put on one zero, their energies agreed within 0.13 meV per atom in nine of ten, but about one magnetic run in fifty ended in another state."}, "notes": ["A learned potential took the relaxation's first steps, and DFT finished it. No distortion of lower symmetry was looked for, except any that an order of spins or orbitals brings, so the crystal may be unstable against one.", "The values with spin–orbit coupling rest on a further run, with no atom moved and the spins started along c. All the others leave it out.", "The hull is built from a list of measured and predicted phases of these elements, in the same method. Most of those were relaxed by a learned potential and then loosely by DFT, which in a few left the potential's cell as it was.", "A label such as O1 counts that element's sites, in the structure's order.", "Our list of phases has no other structure of this formula, so none was compared.", "Nd is calculated as trivalent, with its 4f electrons held in the core, so their moment and levels are left out. Its PAW file is pslibrary's, regenerated with an added f projector that was set by agreement with VASP.", "Holding 4f in the core leaves false steps in formation energy from one lanthanide to the next. In our tests against measurement, and relative to La₂O₃, the sesquioxides in plain r²SCAN are bound too weakly by 0.4 eV for each Pr, 0.25 for Nd and 0.1 for Sm, and too strongly by up to 0.1 for Tb to Er and 0.2 for Tm. Gd's and Lu's, with 4f in the valence, are 0.15 and 0.2 too weak on that scale. The steps are smaller in alloys. The energy above the hull mostly cancels these steps. r²SCAN binds monovalent Cu in oxides too weakly against divalent Cu and the metal, by about 0.1 eV for each Cu atom in our test against measurement. So it makes Cu₂O unstable against CuO and Cu, though the real one is stable. A frozen 4f shell overstates the lanthanides' contraction. In our r²SCAN tests against measured cells, insulators' volumes were typically 2% too large with Pr or Nd and 1 to 2% too small with Dy to Tm, against 0.5% too large with Y, La or Lu.", "Its gap is called direct or indirect in the zone of the magnetic cell, which is twice as large as the crystal's primitive cell and folds its bands.", "Its values with spin–orbit coupling are our DFT code's without it, plus the changes that VASP finds in r²SCAN, since our DFT code can't add it with our PAW files that hold 4f electrons in the core.", "r²SCAN can choose the wrong magnetic order, or give one to a crystal that really has none."], "caution": "Some of these results are doubtful; see the notes after them.", "structure": {"cell": {"a": 5.232, "b": 8.027, "c": 8.329, "alpha": 62.01, "beta": 74.24, "gamma": 85.66}, "sites": [["Nd", "2i", 0.0685, 0.2489, 0.5198], ["Cu", "1a", 0, 0, 0], ["Te", "2i", 0.4912, 0.7333, 0.1467], ["S", "2i", 0.2532, 0.7444, 0.7562], ["O", "2i", 0.1339, 0.7461, 0.9353], ["O", "2i", 0.1488, 0.5838, 0.7466], ["O", "2i", 0.1799, 0.9163, 0.5977], ["O", "2i", 0.2547, 0.9279, 0.1496], ["O", "2i", 0.2649, 0.5641, 0.3815], ["O", "2i", 0.2706, 0.1842, 0.7669], ["O", "2i", 0.4553, 0.2594, 0.2777]], "relaxed_in": "r²SCAN", "before_relaxation": {"source": "a measured one from the Crystallography Open Database", "space_group": "P-1", "cell": {"a": 5.24, "b": 8.008, "c": 8.301, "alpha": 62.27, "beta": 74.02, "gamma": 85.5}, "sites": [["Nd", "2i", 0.074, 0.2497, 0.5185], ["Cu", "1a", 0, 0, 0], ["Te", "2i", 0.4898, 0.7333, 0.149], ["S", "2i", 0.2488, 0.7453, 0.7575], ["O", "2i", 0.1287, 0.749, 0.9368], ["O", "2i", 0.1413, 0.5849, 0.7495], ["O", "2i", 0.179, 0.9161, 0.598], ["O", "2i", 0.2541, 0.9272, 0.1519], ["O", "2i", 0.2635, 0.5645, 0.3831], ["O", "2i", 0.2717, 0.1861, 0.7644], ["O", "2i", 0.4603, 0.2615, 0.276]]}}, "values": {"formation_energy_eV_per_atom": -1.965, "energy_above_hull_meV_per_atom": 0, "band_gap_eV": 1.77, "gap_is_direct": true, "least_direct_gap_eV": 1.77, "density_g_per_cm3": 5.01, "volume_Å3_per_atom": 14.13, "magnetic_order_without_4f_moments": "antiferromagnetic", "kind_of_order_is_decided_in_this_method": true, "net_moment_without_4f_moments_μB_per_formula_unit": 0.0, "formation_energy_with_spin_orbit_eV_per_atom": -1.959, "band_gap_with_spin_orbit_eV": 1.76, "dimensions_of_bonding": 3, "is_polar": false, "nearest_neighbours_Å": {"S–O": 1.46, "Te–O": 1.89, "Cu–O": 1.94, "Nd–O": 2.39}, "neighbours": {"Nd": "8 O at 2.39 to 2.57 Å", "Cu": "6 O (2 at 1.94, 2 at 2.02 and 2 at 2.35 Å) [CuO₆ octahedron, uneven bonds]", "Te": "3 O (2 at 1.89 and 1 at 1.92 Å) [TeO₃ trigonal pyramid]", "S": "4 O at 1.46 to 1.51 Å", "O1": "1 S at 1.46 Å and 1 Cu at 2.35 Å (S–O–Cu 130°)", "O2 and O7": "1 S at 1.47 to 1.48 Å and 1 Nd at 2.41 to 2.52 Å", "O3": "1 S at 1.51 Å and 2 Nd at 2.50 and 2.56 Å", "O4 and O6": "1 Te at 1.89 to 1.92 Å, 1 Cu at 1.94 to 2.02 Å (Te–O–Cu 106 to 119°) and 1 Nd at 2.39 to 2.57 Å", "O5": "1 Te at 1.89 Å and 2 Nd at 2.41 and 2.44 Å"}, "shortest_distances_of_other_pairs_Å": {"Nd–Cu": 3.46, "Nd–Nd": 3.91}, "lowest_mixture_of_other_formulas": [{"formula": "Nd2Te4SO14", "space_group": "P-1", "share_of_atoms": 0.5, "formation_energy_eV_per_atom": -1.896, "structure_is_by_analogy": true}, {"formula": "Nd2(SO4)3", "space_group": "C2/c", "share_of_atoms": 0.405, "formation_energy_eV_per_atom": -2.309, "structure_is_from": "the Materials Project"}, {"formula": "CuO", "space_group": "C2/c", "share_of_atoms": 0.095, "formation_energy_eV_per_atom": -0.771, "structure_is_from": "the Materials Project"}], "energy_above_that_mixture_meV_per_atom": -10}, "measured": ["Measured at 298 K: a = 5.240 Å, b = 8.008 Å, c = 8.301 Å, α = 62.27°, β = 74.02° and γ = 85.50° (Lin et al., Chemistry of Materials, 2014; COD 4001909). The relaxed volume is 0.3% larger. In the measured cell, the relaxed fractional coordinates put every atom within 0.05 Å of its measured place.", "Measured: volume 14.09 Å³/atom (298 K, diffraction)."], "notes_on_the_results": {"notes": ["Through its 8 O, Nd shares edges with 2 Nd, 1 Cu, 1 Te and 1 S, and corners with 2 Te and 2 S. Through its 6 O, Cu shares edges with 2 Nd, and corners with 4 Te and 2 S. Through its 3 O, Te shares an edge with 1 Nd, and corners with 2 Nd and 2 Cu. Through its 4 O, S shares an edge with 1 Nd, and corners with 2 Nd and 1 Cu.", "The formation energy is relative to double hcp Nd, fcc Cu, trigonal Te, orthorhombic S₈ and O₂ molecules.", "The relaxed crystal is itself among the listed phases, one from the Materials Project, and the Materials Project or the COD lists a sample in its space group.", "In VASP's r²SCAN, the gap with spin–orbit coupling is 1.75 eV, against 1.76 eV without it.", "Without a U, the gap in r²SCAN of a compound with moments on an open d shell can be several times too narrow."]}, "run_times": {"relaxation_and_ground_state": ["The learned potential PET-OMat, first guess at the structure, which DFT may not use (21 atoms): 12 s on 4 vCPUs (Intel Xeon).", "Our DFT code, r²SCAN single point, 17 runs (spin-polarised): from 10 s (21 atoms, 45 k-points, light settings) to 62 s (42 atoms, 24 k-points, light settings) on 16 vCPUs, summing to 6.2 min.", "Our DFT code, r²SCAN single point (21 atoms, 45 k-points, light settings): 17 s on 4 vCPUs (AMD EPYC).", "Our DFT code, r²SCAN relaxation (21 atoms, 45 k-points, spin-polarised, 8 steps): 22 s on 16 vCPUs (AMD EPYC).", "Our DFT code, r²SCAN single point with band energies, 2 runs (42 atoms, 80 k-points, spin-polarised): 89 s (bands at 46 k-points) and 99 s (bands at 96 k-points) on 16 vCPUs (AMD EPYC)."]}}